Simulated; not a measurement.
{"material": "amorphous Hf₀.₉Ti₀.₁O₂ on SiGe", "family": "amorphous insulators on silicon, germanium and other cubic channels", "design": {"channel": "SiGe", "host": "Hf", "guest": "Ti", "share": 0.1, "nitrogen": 0}, "what": "one periodic stack of amorphous Hf₀.₉Ti₀.₁O₂ and SiGe(001), with two interfaces", "formula": "Hf35Ti4Ge44O94Si44", "method": "A stack is periodic, with two abrupt interfaces on SiGe(001), and has no native oxide, interlayer, hydrogen or fixed charge. The insulator has just enough extra anions to take the electrons of the faces' cut bonds. The channel is an unstrained, ordered cell of eight atoms, and not a random alloy. The insulator was melted and quenched between the faces by the learned potential PET-MAD, with every mass set to 25 u, under restraints that keep the channel whole, its back bonds free of anions, the anions apart and the film unpolarised. Then r²SCAN relaxed it for up to about eight steps at one k-point, with the channel's inner planes held, and lined up the two sides by the potentials at their atoms. The insulator's edges are medians over 6 cells of the glass alone, which PET-MAD quenched and r²SCAN relaxed. They are from PBE0 with 1/ε∞ of exact exchange, in one snapshot of PET-MAD's zero-point and 300 K vibrations. The channel's edges are HSE06's at r²SCAN's lattice, with the valence edge raised as spin–orbit coupling raises r²SCAN's. The code is our DFT code, but for the channel's lattice and spin–orbit shift and the glass's ε∞, which are VASP's.", "check_against_measurements": {"summary": "This method failed its check, against internal photoemission from one group on 12 channels and photoemission from seven groups on silicon. Between channels, a change in the insulator's conduction edge over the channel's valence edge was 0.68 eV off (root mean square), where 0.5 was allowed and predicting no change gives 0.70. A change of insulator was 0.69 eV off for electrons, against 0.64, and 0.87 for holes, against 0.92. Without silica, both were about twice as far off as predicting no change. Against internal photoemission, the conduction edges of insulators other than silica lay 0.5 eV too low on silicon, on average, and 0.5 eV too high on germanium. Barriers for holes were 0.7 eV too high on average, and Al₂O₃'s and HfO₂'s on silicon 0.9 to 2.3 eV too high. Nine of the alloy channels weren't compared, SiGe among them. The channel's gap, which the barrier for electrons subtracts, is unchecked, as are the density, the permittivity and the bonds.", "properties": {}}, "caveats": ["The potential feels no long-range field, and it sets where the ions near the interface end up, and so the interface's dipole. Melting eight pairs again in r²SCAN moved their mean barriers by up to 0.7 eV, and the standard errors leave that out.", "A stack has a gap if r²SCAN gives it over 0.3 eV at its one k-point. The others are averaged in, and the mean is unsound if they are the majority.", "By our own rule, a cell is partly crystallised if its cations' strongest Bragg peak is over half a perfect crystal's. Glassy ones have 0.15 to 0.4 of it, and some lie between.", "The hybrid's gaps of these glasses can miss those of real films by about 2 eV either way. Silica's is 9.9 eV against a measured 8.9 (Afanas'ev and Stesmans, 2000)."], "this_stack": {"electron_barrier_ev": 1.02, "hole_barrier_ev": 3.924, "r2scan_gap_at_one_k_point_ev": 0.351}, "mean_of_all_stacks": {"electron_barrier_ev": 1.867, "hole_barrier_ev": 3.077, "percent_with_a_gap": 100.0}, "partly_crystallised": false, "strongest_bragg_peak_of_the_cations": 0.219, "mean_atom_of_the_channel_faces": {"bonds_to_insulator_anions": 2.125, "bonds_to_insulator_cations": 0.0, "bonds_along_the_face": 0.0, "share_with_under_four_bonds": 0.0}, "largest_force_left_ev_angstrom": 0.112, "quench_ps": 13.8, "structure_from_learned_potential": {"lattice_angstrom": [[11.106, 0.0, 0.0], [0.0, 11.106, 0.0], [0.0, 0.0, 30.428]], "sites_fractional": [["Si", 0.0228, 0.0017, 0.4811], ["Ge", 0.2063, 0.2391, 0.4658], ["Si", 0.972, 0.4754, 0.4567], ["Ge", 0.2779, 0.7622, 0.461], ["Si", 0.4818, 0.9699, 0.4537], ["Ge", 0.7743, 0.261, 0.453], ["Si", 0.5185, 0.5174, 0.4533], ["Ge", 0.7197, 0.729, 0.4556], ["Si", 0.113, 0.3746, 0.4115], ["Ge", 0.3702, 0.1274, 0.418], ["Si", 0.1126, 0.88, 0.4215], ["Ge", 0.3813, 0.626, 0.4088], ["Si", 0.6212, 0.3718, 0.4115], ["Ge", 0.8937, 0.1144, 0.4088], ["Si", 0.6144, 0.8693, 0.4065], ["Ge", 0.8766, 0.6235, 0.4124], ["Si", 0.0038, 0.2503, 0.3633], ["Ge", 0.2408, 0.0006, 0.3702], ["Si", 0.0033, 0.7533, 0.3692], ["Ge", 0.2447, 0.4993, 0.3668], ["Si", 0.4976, 0.2467, 0.3676], ["Ge", 0.7471, 0.001, 0.3655], ["Si", 0.4997, 0.7463, 0.3619], ["Ge", 0.7458, 0.4995, 0.3657], ["Si", 0.1223, 0.125, 0.3194], ["Ge", 0.3778, 0.375, 0.3194], ["Si", 0.1223, 0.625, 0.3194], ["Ge", 0.3778, 0.875, 0.3194], ["Si", 0.6223, 0.125, 0.3194], ["Ge", 0.8778, 0.375, 0.3194], ["Si", 0.6223, 0.625, 0.3194], ["Ge", 0.8778, 0.875, 0.3194], ["Si", 0.0027, 0.0, 0.2737], ["Ge", 0.2472, 0.25, 0.2737], ["Si", 0.0027, 0.5, 0.2737], ["Ge", 0.2472, 0.75, 0.2737], ["Si", 0.5027, 0.0, 0.2737], ["Ge", 0.7472, 0.25, 0.2737], ["Si", 0.5027, 0.5, 0.2737], ["Ge", 0.7472, 0.75, 0.2737], ["Si", 0.1223, 0.375, 0.2281], ["Ge", 0.3778, 0.125, 0.2281], ["Si", 0.1223, 0.875, 0.2281], ["Ge", 0.3778, 0.625, 0.2281], ["Si", 0.6223, 0.375, 0.2281], ["Ge", 0.8778, 0.125, 0.2281], ["Si", 0.6223, 0.875, 0.2281], ["Ge", 0.8778, 0.625, 0.2281], ["Si", 0.0027, 0.25, 0.1825], ["Ge", 0.2472, 0.0, 0.1825], ["Si", 0.0027, 0.75, 0.1825], ["Ge", 0.2472, 0.5, 0.1825], ["Si", 0.5027, 0.25, 0.1825], ["Ge", 0.7472, 0.0, 0.1825], ["Si", 0.5027, 0.75, 0.1825], ["Ge", 0.7472, 0.5, 0.1825], ["Si", 0.1223, 0.125, 0.1369], ["Ge", 0.3778, 0.375, 0.1369], ["Si", 0.1223, 0.625, 0.1369], ["Ge", 0.3778, 0.875, 0.1369], ["Si", 0.6223, 0.125, 0.1369], ["Ge", 0.8778, 0.375, 0.1369], ["Si", 0.6223, 0.625, 0.1369], ["Ge", 0.8778, 0.875, 0.1369], ["Si", 0.01, 0.9903, 0.0869], ["Ge", 0.2477, 0.2492, 0.0917], ["Si", 0.0061, 0.4957, 0.088], ["Ge", 0.2459, 0.7493, 0.0888], ["Si", 0.5122, 0.9925, 0.0914], ["Ge", 0.7588, 0.2439, 0.0902], ["Si", 0.5059, 0.4984, 0.0918], ["Ge", 0.753, 0.7415, 0.0908], ["Si", 0.1295, 0.3631, 0.0401], ["Ge", 0.394, 0.1325, 0.0522], ["Si", 0.1175, 0.8508, 0.0348], ["Ge", 0.3846, 0.6261, 0.0462], ["Si", 0.6387, 0.3803, 0.0491], ["Ge", 0.8965, 0.1261, 0.0408], ["Si", 0.6253, 0.8612, 0.0435], ["Ge", 0.9038, 0.644, 0.0433], ["Si", 0.0517, 0.2102, 0.9904], ["Ge", 0.2709, 0.0037, 0.0066], ["Si", 0.074, 0.7174, 0.9679], ["Ge", 0.2487, 0.5116, 0.9988], ["Si", 0.5177, 0.2585, 0.0066], ["Ge", 0.7789, 0.9725, 0.002], ["Si", 0.5206, 0.715, 0.9947], ["Ge", 0.7514, 0.5236, 0.0032], ["O", 0.2792, 0.6883, 0.5148], ["O", 0.7538, 0.6384, 0.829], ["O", 0.8687, 0.381, 0.4724], ["Hf", 0.2352, 0.6263, 0.7061], ["O", 0.5431, 0.9061, 0.8824], ["O", 0.6658, 0.7258, 0.6], ["O", 0.8678, 0.1639, 0.7277], ["O", 0.7087, 0.957, 0.9464], ["Hf", 0.8565, 0.0011, 0.8226], ["O", 0.2489, 0.8048, 0.7127], ["O", 0.2844, 0.7976, 0.8526], ["O", 0.9328, 0.8795, 0.772], ["Hf", 0.1687, 0.9272, 0.8431], ["O", 0.0888, 0.6549, 0.7874], ["Hf", 0.981, 0.7287, 0.633], ["O", 0.2188, 0.3184, 0.5197], ["O", 0.1141, 0.4936, 0.7131], ["O", 0.3745, 0.0009, 0.9558], ["O", 0.0607, 0.9933, 0.6866], ["O", 0.4388, 0.3487, 0.9759], ["O", 0.6947, 0.0212, 0.7924], ["O", 0.6291, 0.1181, 0.8741], ["O", 0.4791, 0.8559, 0.7086], ["O", 0.8538, 0.6355, 0.7545], ["O", 0.8342, 0.1978, 0.8396], ["Hf", 0.9348, 0.5349, 0.7036], ["O", 0.7347, 0.3095, 0.7773], ["Hf", 0.3241, 0.6902, 0.9047], ["O", 0.6249, 0.6161, 0.9863], ["O", 0.5474, 0.4593, 0.6394], ["O", 0.1932, 0.0958, 0.588], ["Hf", 0.7287, 0.2712, 0.703], ["O", 0.9936, 0.2404, 0.9425], ["O", 0.7472, 0.4291, 0.8543], ["O", 0.6155, 0.6132, 0.4734], ["O", 0.6914, 0.8959, 0.679], ["O", 0.0828, 0.2424, 0.7429], ["O", 0.9084, 0.9023, 0.9773], ["Hf", 0.9916, 0.5188, 0.5669], ["Hf", 0.0148, 0.1671, 0.6857], ["O", 0.7872, 0.8482, 0.8462], ["Hf", 0.0808, 0.8712, 0.732], ["O", 0.5989, 0.1568, 0.9812], ["O", 0.8088, 0.4518, 0.5968], ["Hf", 0.5548, 0.8138, 0.6487], ["O", 0.2597, 0.5432, 0.8573], ["O", 0.0312, 0.5278, 0.5012], ["O", 0.4502, 0.7438, 0.9489], ["Hf", 0.0546, 0.9825, 0.5924], ["O", 0.4456, 0.1944, 0.9121], ["Hf", 0.2952, 0.4873, 0.532], ["O", 0.1237, 0.0528, 0.8902], ["O", 0.5802, 0.0149, 0.4893], ["Hf", 0.7029, 0.5677, 0.6312], ["O", 0.016, 0.0915, 0.8134], ["Hf", 0.9257, 0.7224, 0.8109], ["O", 0.7278, 0.9713, 0.5658], ["O", 0.9003, 0.678, 0.573], ["Ti", 0.7302, 0.0377, 0.5115], ["Hf", 0.2203, 0.3417, 0.7216], ["O", 0.0049, 0.337, 0.5755], ["O", 0.7267, 0.24, 0.6378], ["Hf", 0.6267, 0.9444, 0.7358], ["O", 0.1356, 0.8189, 0.6076], ["Hf", 0.9355, 0.2566, 0.7849], ["O", 0.0147, 0.5503, 0.6351], ["Hf", 0.476, 0.184, 0.7442], ["O", 0.7386, 0.2, 0.507], ["Hf", 0.2818, 0.1143, 0.913], ["O", 0.4088, 0.5798, 0.5757], ["O", 0.9077, 0.3422, 0.6741], ["Hf", 0.3714, 0.8331, 0.7618], ["Hf", 0.2877, 0.7299, 0.5842], ["O", 0.0114, 0.8421, 0.8551], ["Hf", 0.758, 0.5003, 0.7849], ["O", 0.0454, 0.7136, 0.6979], ["O", 0.3743, 0.6422, 0.7557], ["O", 0.3101, 0.5251, 0.9415], ["O", 0.1518, 0.2776, 0.6593], ["O", 0.266, 0.4246, 0.7827], ["O", 0.4484, 0.0103, 0.766], ["Hf", 0.8602, 0.86, 0.9158], ["O", 0.3219, 0.1993, 0.718], ["O", 0.6186, 0.1131, 0.7125], ["Hf", 0.531, 0.507, 0.7129], ["O", 0.1739, 0.1234, 0.9777], ["O", 0.8301, 0.653, 0.6643], ["Hf", 0.5557, 0.048, 0.9317], ["O", 0.729, 0.4691, 0.7064], ["O", 0.1066, 0.5843, 0.9864], ["O", 0.0898, 0.133, 0.4808], ["O", 0.5503, 0.3283, 0.7155], ["O", 0.039, 0.3285, 0.8376], ["O", 0.2064, 0.9214, 0.7786], ["Ti", 0.8642, 0.2987, 0.6166], ["Hf", 0.4093, 0.519, 0.8165], ["Ti", 0.3898, 0.4907, 0.6262], ["O", 0.5132, 0.2046, 0.8075], ["O", 0.4838, 0.3961, 0.8574], ["O", 0.166, 0.5647, 0.5708], ["O", 0.5735, 0.6533, 0.6765], ["Hf", 0.3827, 0.3701, 0.9134], ["O", 0.4284, 0.4614, 0.49], ["Hf", 0.166, 0.265, 0.5923], ["O", 0.1852, 0.7623, 0.9367], ["Ti", 0.7823, 0.8131, 0.5667], ["O", 0.3824, 0.8812, 0.4759], ["O", 0.9033, 0.8816, 0.6089], ["O", 0.3173, 0.3736, 0.5935], ["Hf", 0.9965, 0.1807, 0.8806], ["O", 0.9551, 0.7045, 0.9352], ["O", 0.2318, 0.2848, 0.9031], ["O", 0.8891, 0.0292, 0.8892], ["O", 0.418, 0.8318, 0.6061], ["Hf", 0.8242, 0.5618, 0.8959], ["O", 0.8744, 0.0025, 0.4826], ["O", 0.8001, 0.4724, 0.95], ["Hf", 0.6198, 0.7578, 0.8556], ["O", 0.5443, 0.8339, 0.7976], ["O", 0.9327, 0.4329, 0.7669], ["O", 0.7313, 0.7138, 0.9091], ["Hf", 0.1126, 0.498, 0.8211], ["O", 0.971, 0.5743, 0.8551], ["O", 0.5706, 0.513, 0.7781], ["Hf", 0.6601, 0.2733, 0.8401], ["O", 0.9667, 0.1448, 0.6202], ["O", 0.3382, 0.0365, 0.8543], ["O", 0.3538, 0.4688, 0.6933], ["O", 0.4763, 0.6448, 0.8591], ["O", 0.0513, 0.9464, 0.5302], ["O", 0.7548, 0.7921, 0.5087], ["Hf", 0.5141, 0.021, 0.8306], ["O", 0.2919, 0.6347, 0.6439]]}, "structure_after_r2scan": {"lattice_angstrom": [[11.106, 0.0, 0.0], [0.0, 11.106, 0.0], [0.0, 0.0, 30.428]], "sites_fractional": [["Si", 0.0068, 0.0042, 0.475], ["Ge", 0.2027, 0.2322, 0.4644], ["Si", 0.9857, 0.4738, 0.4575], ["Ge", 0.2767, 0.7672, 0.4595], ["Si", 0.4803, 0.9717, 0.4533], ["Ge", 0.7814, 0.27, 0.4558], ["Si", 0.5087, 0.5176, 0.4532], ["Ge", 0.7135, 0.724, 0.4558], ["Si", 0.1154, 0.3701, 0.4102], ["Ge", 0.3689, 0.1276, 0.4178], ["Si", 0.1114, 0.877, 0.4215], ["Ge", 0.3793, 0.6297, 0.4077], ["Si", 0.6207, 0.3715, 0.4142], ["Ge", 0.8962, 0.118, 0.4108], ["Si", 0.6158, 0.8701, 0.4073], ["Ge", 0.8793, 0.6241, 0.4156], ["Si", 0.0004, 0.2487, 0.3627], ["Ge", 0.2398, 0.9991, 0.37], ["Si", 0.0022, 0.7517, 0.3689], ["Ge", 0.2453, 0.4989, 0.3659], ["Si", 0.4987, 0.2478, 0.3679], ["Ge", 0.7492, 0.0037, 0.3662], ["Si", 0.5011, 0.7486, 0.3616], ["Ge", 0.7467, 0.499, 0.3673], ["Si", 0.1223, 0.125, 0.3194], ["Ge", 0.3778, 0.375, 0.3194], ["Si", 0.1223, 0.625, 0.3194], ["Ge", 0.3778, 0.875, 0.3194], ["Si", 0.6223, 0.125, 0.3194], ["Ge", 0.8778, 0.375, 0.3194], ["Si", 0.6223, 0.625, 0.3194], ["Ge", 0.8778, 0.875, 0.3194], ["Si", 0.0027, 0.0, 0.2737], ["Ge", 0.2472, 0.25, 0.2737], ["Si", 0.0027, 0.5, 0.2737], ["Ge", 0.2472, 0.75, 0.2737], ["Si", 0.5027, 0.0, 0.2737], ["Ge", 0.7472, 0.25, 0.2737], ["Si", 0.5027, 0.5, 0.2737], ["Ge", 0.7472, 0.75, 0.2737], ["Si", 0.1223, 0.375, 0.2281], ["Ge", 0.3778, 0.125, 0.2281], ["Si", 0.1223, 0.875, 0.2281], ["Ge", 0.3778, 0.625, 0.2281], ["Si", 0.6223, 0.375, 0.2281], ["Ge", 0.8778, 0.125, 0.2281], ["Si", 0.6223, 0.875, 0.2281], ["Ge", 0.8778, 0.625, 0.2281], ["Si", 0.0027, 0.25, 0.1825], ["Ge", 0.2472, 0.0, 0.1825], ["Si", 0.0027, 0.75, 0.1825], ["Ge", 0.2472, 0.5, 0.1825], ["Si", 0.5027, 0.25, 0.1825], ["Ge", 0.7472, 0.0, 0.1825], ["Si", 0.5027, 0.75, 0.1825], ["Ge", 0.7472, 0.5, 0.1825], ["Si", 0.1223, 0.125, 0.1369], ["Ge", 0.3778, 0.375, 0.1369], ["Si", 0.1223, 0.625, 0.1369], ["Ge", 0.3778, 0.875, 0.1369], ["Si", 0.6223, 0.125, 0.1369], ["Ge", 0.8778, 0.375, 0.1369], ["Si", 0.6223, 0.625, 0.1369], ["Ge", 0.8778, 0.875, 0.1369], ["Si", 0.0056, 0.9927, 0.0861], ["Ge", 0.2425, 0.2559, 0.0909], ["Si", 0.002, 0.5007, 0.0877], ["Ge", 0.2437, 0.7496, 0.0877], ["Si", 0.5047, 0.999, 0.0922], ["Ge", 0.7571, 0.2466, 0.0907], ["Si", 0.5066, 0.4976, 0.0919], ["Ge", 0.7509, 0.7439, 0.0911], ["Si", 0.1238, 0.3712, 0.0368], ["Ge", 0.3928, 0.1437, 0.0518], ["Si", 0.1079, 0.8481, 0.0328], ["Ge", 0.3862, 0.6259, 0.0463], ["Si", 0.6431, 0.3852, 0.0481], ["Ge", 0.8906, 0.1298, 0.0404], ["Si", 0.6155, 0.8654, 0.0461], ["Ge", 0.912, 0.6594, 0.0432], ["Si", 0.0427, 0.2126, 0.9894], ["Ge", 0.2667, 0.0077, 0.0109], ["Si", 0.0998, 0.7519, 0.9579], ["Ge", 0.2506, 0.5223, 0.9965], ["Si", 0.5197, 0.2644, 0.006], ["Ge", 0.7643, 0.9765, 0.0068], ["Si", 0.5237, 0.7173, 0.9967], ["Ge", 0.7601, 0.5324, 0.0046], ["O", 0.265, 0.6948, 0.5133], ["O", 0.7495, 0.6227, 0.8265], ["O", 0.8778, 0.3893, 0.4773], ["Hf", 0.227, 0.6209, 0.7051], ["O", 0.5537, 0.8916, 0.8826], ["O", 0.657, 0.7223, 0.6007], ["O", 0.8556, 0.1581, 0.7245], ["O", 0.6954, 0.9601, 0.9503], ["Hf", 0.8571, 0.9826, 0.8218], ["O", 0.2421, 0.796, 0.7186], ["O", 0.3192, 0.7786, 0.8375], ["O", 0.9169, 0.8642, 0.7685], ["Hf", 0.1838, 0.8999, 0.8495], ["O", 0.0832, 0.6337, 0.7869], ["Hf", 0.974, 0.7282, 0.6342], ["O", 0.2149, 0.3096, 0.5189], ["O", 0.1067, 0.4869, 0.7122], ["O", 0.3652, 0.9995, 0.9587], ["O", 0.0568, 0.9919, 0.6907], ["O", 0.4442, 0.3563, 0.9748], ["O", 0.6908, 0.0068, 0.7952], ["O", 0.6136, 0.113, 0.8762], ["O", 0.4734, 0.8434, 0.7111], ["O", 0.8463, 0.6247, 0.7523], ["O", 0.8239, 0.1866, 0.8409], ["Hf", 0.9285, 0.5234, 0.7021], ["O", 0.7252, 0.2971, 0.7766], ["Hf", 0.346, 0.682, 0.9016], ["O", 0.6305, 0.6219, 0.9879], ["O", 0.5359, 0.4557, 0.6371], ["O", 0.183, 0.0863, 0.5859], ["Hf", 0.7119, 0.2583, 0.7013], ["O", 0.9844, 0.231, 0.9404], ["O", 0.7325, 0.4167, 0.8544], ["O", 0.6086, 0.6095, 0.4741], ["O", 0.6838, 0.8843, 0.6796], ["O", 0.0683, 0.2415, 0.7403], ["O", 0.8824, 0.8873, 0.9844], ["Hf", 0.9866, 0.5188, 0.5679], ["Hf", 0.005, 0.1608, 0.6835], ["O", 0.7954, 0.8279, 0.8475], ["Hf", 0.0777, 0.8709, 0.7357], ["O", 0.5934, 0.1574, 0.9803], ["O", 0.8008, 0.4482, 0.5956], ["Hf", 0.5432, 0.8064, 0.6511], ["O", 0.2583, 0.5379, 0.8567], ["O", 0.0646, 0.5135, 0.5016], ["O", 0.4531, 0.7432, 0.9499], ["Hf", 0.0424, 0.9763, 0.5869], ["O", 0.4335, 0.1916, 0.9157], ["Hf", 0.2656, 0.4911, 0.5265], ["O", 0.1241, 0.0519, 0.8842], ["O", 0.573, 0.0247, 0.4896], ["Hf", 0.6927, 0.5642, 0.6298], ["O", 0.9997, 0.0879, 0.8083], ["Hf", 0.9223, 0.7069, 0.809], ["O", 0.7222, 0.9691, 0.5657], ["O", 0.8956, 0.6757, 0.5727], ["Ti", 0.7224, 0.046, 0.5128], ["Hf", 0.2115, 0.3311, 0.7187], ["O", 0.0009, 0.3371, 0.5765], ["O", 0.7162, 0.2334, 0.6365], ["Hf", 0.6224, 0.9269, 0.7375], ["O", 0.1259, 0.8178, 0.6058], ["Hf", 0.9214, 0.2447, 0.7829], ["O", 0.01, 0.5479, 0.6346], ["Hf", 0.4631, 0.1659, 0.7444], ["O", 0.7439, 0.2077, 0.5098], ["Hf", 0.2696, 0.114, 0.9165], ["O", 0.3917, 0.5772, 0.572], ["O", 0.898, 0.3384, 0.6713], ["Hf", 0.363, 0.8165, 0.7684], ["Hf", 0.28, 0.7303, 0.5827], ["O", 0.0237, 0.8347, 0.8418], ["Hf", 0.7465, 0.4885, 0.7806], ["O", 0.0418, 0.7135, 0.6975], ["O", 0.3699, 0.6251, 0.7542], ["O", 0.3221, 0.5298, 0.9392], ["O", 0.1458, 0.2668, 0.6578], ["O", 0.2582, 0.413, 0.7827], ["O", 0.4419, 0.9932, 0.7693], ["Hf", 0.8372, 0.8571, 0.9215], ["O", 0.3057, 0.184, 0.7215], ["O", 0.6092, 0.0981, 0.7141], ["Hf", 0.5168, 0.4954, 0.711], ["O", 0.163, 0.1219, 0.9782], ["O", 0.823, 0.6407, 0.6636], ["Hf", 0.5404, 0.0435, 0.9338], ["O", 0.7149, 0.4562, 0.7069], ["O", 0.1337, 0.6182, 0.9751], ["O", 0.088, 0.1288, 0.4819], ["O", 0.5341, 0.3138, 0.7151], ["O", 0.0287, 0.3182, 0.8363], ["O", 0.2017, 0.9178, 0.7837], ["Ti", 0.8533, 0.2941, 0.6145], ["Hf", 0.4017, 0.5059, 0.8146], ["Ti", 0.3779, 0.4894, 0.6223], ["O", 0.5068, 0.1897, 0.8065], ["O", 0.4751, 0.3816, 0.8553], ["O", 0.1583, 0.5721, 0.5731], ["O", 0.5676, 0.6434, 0.677], ["Hf", 0.38, 0.3653, 0.9128], ["O", 0.4088, 0.4691, 0.4885], ["Hf", 0.1596, 0.2564, 0.5894], ["O", 0.2012, 0.7923, 0.9175], ["Ti", 0.7729, 0.8111, 0.5666], ["O", 0.383, 0.8819, 0.4762], ["O", 0.8951, 0.8777, 0.61], ["O", 0.3013, 0.3716, 0.593], ["Hf", 0.988, 0.1709, 0.8785], ["O", 0.976, 0.7444, 0.9299], ["O", 0.2245, 0.286, 0.9055], ["O", 0.8902, 0.0105, 0.8887], ["O", 0.4107, 0.8282, 0.6067], ["Hf", 0.8131, 0.5434, 0.8926], ["O", 0.8567, 0.995, 0.484], ["O", 0.8079, 0.4766, 0.9512], ["Hf", 0.6238, 0.7452, 0.8532], ["O", 0.5524, 0.8147, 0.7958], ["O", 0.9197, 0.4219, 0.7649], ["O", 0.7302, 0.6986, 0.9091], ["Hf", 0.1097, 0.4844, 0.8225], ["O", 0.9666, 0.5642, 0.8571], ["O", 0.5599, 0.499, 0.7764], ["Hf", 0.6511, 0.2606, 0.8392], ["O", 0.9561, 0.1392, 0.6181], ["O", 0.3466, 0.0189, 0.8627], ["O", 0.3412, 0.4583, 0.6909], ["O", 0.4856, 0.6252, 0.8607], ["O", 0.0358, 0.9438, 0.5255], ["O", 0.7462, 0.7799, 0.5103], ["Hf", 0.5119, 0.008, 0.8326], ["O", 0.2889, 0.6348, 0.6438]]}, "definitions": "The barrier for holes is the channel's valence edge less the insulator's, and that for electrons is the insulator's conduction edge less the channel's. By our own rule, the glass's valence edge passes over one filled level for every 20 anions, which in oxides usually puts it 0.2 to 0.7 eV under the highest, and with nitrogen can put it further. Its conduction edge passes over up to as many empty levels that are spread over fewer than ten atoms.", "run_times": ["r²SCAN and HSE06 on the channel's crystal in our DFT code (8 atoms): 40 s on 16 vCPUs (AMD EPYC).", "melt, quench and vibrations of the glass with PET-MAD, 6 runs (99 atoms): 1,401 to 1,451 s each on 4 vCPUs (AMD EPYC).", "r²SCAN relaxation of the glass in our DFT code, 6 runs (99 atoms): 182 to 562 s each on 16 vCPUs (AMD EPYC).", "levels of the glass in our DFT code, once with HSE06 and twice with dielectric-dependent PBE0, 6 runs (99 atoms): 435 to 839 s each on 16 vCPUs (AMD EPYC, Intel Xeon).", "melt and quench of the insulator on the channel with PET-MAD, 10 runs (221 atoms): 618 to 2,094 s each on 16 vCPUs (AMD EPYC, Intel Xeon).", "r²SCAN relaxation of the stack in our DFT code, 10 runs (221 atoms): 302 to 654 s each on 16 vCPUs (Intel Xeon)."]}